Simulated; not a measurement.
{"formula": "Y3Pd2CuAl3", "space_group": "P-62m", "property": "orbital make-up of the electronic states", "method": {"name": "r²SCAN, with Löwdin's projections of the states", "program": "our DFT code", "known_error": "In our tests on 61 crystals, our DFT code and VASP agreed within 0.05 eV on a centre and 1 point on a share nine times in ten, but another choice of orbitals often changes a share by 10 to 60% of itself, and typically moves a centre by 0.1 eV, or by 0.3 for an early metal's d and 0.7 for a metal's p."}, "notes": ["Our DFT code projects the states on free atoms' orbitals, made orthogonal by Löwdin's method, and our own script averages over energy, so counts and shares are approximate.", "A shell's centre is the mean energy of the middle 80% of its filled states, over all its element's atoms, and its marks are the means around their 10% and 90% points. Its count includes its share of the bonds, so a formally empty shell has one too.", "Energies are from the Fermi level, and states are counted down to −12 eV, or −17 for Y 4d and Al 3p. A shell may have gaps between its marks, so its centre is a mean and needn't be a level. Weight in a distant band can pull a mark far out, and the centre too.", "Densities of states are of both spins, and are converged to about 5%, except beside narrow peaks and in dips. Those at the Fermi level are averaged over about 0.1 eV, so beside a steep edge they take in its tail.", "The rest of the states lies in shells that aren't named, such as most elements' outer s, or in no orbital, as between the atoms. Most metals' empty p shells aren't projected on, so their neighbours' counts and shares take in part of that weight.", "The d shell of Y is wide enough to take in part of the neighbours' states, so its weight in the filled states and at the Fermi level can be too high."], "structure": {"cell": {"a": 7.095, "c": 4.024}, "sites": [["Y", "3f", 0.4121, 0, 0], ["Pd", "2d", "1/3", "2/3", 0.5], ["Cu", "1a", 0, 0, 0], ["Al", "3g", 0.77, 0, 0.5]], "relaxed_in": "r²SCAN", "starting_structure": "a calculated one from the Open Quantum Materials Database"}, "values": {"filled_shells": {"Y 4d": {"electrons_per_atom": 2.1, "centre_eV": -2.35, "lower_mark_eV": -5.0, "upper_mark_eV": -0.3}, "Pd 4d": {"electrons_per_atom": 9.3, "centre_eV": -3.62, "lower_mark_eV": -4.3, "upper_mark_eV": -2.6}, "Cu 3d": {"electrons_per_atom": 9.7, "centre_eV": -3.63, "lower_mark_eV": -4.3, "upper_mark_eV": -3.0}, "Al 3p": {"electrons_per_atom": 2.4, "centre_eV": -2.59, "lower_mark_eV": -5.8, "upper_mark_eV": -0.4}}, "states_at_the_fermi_level_per_eV_per_atom": 0.5, "mean_states_per_eV_per_atom_in_ranges_from_the_fermi_level": {"−1.5 to 0 eV": 0.53, "−0.3 to 0 eV": 0.51, "0 to 0.3 eV": 0.5, "0 to 1.5 eV": 0.47}, "shares_at_the_fermi_level_percent": {"Y 4d": 46, "Al 3p": 28, "Pd 4d": 7, "Cu 3d": 2, "the rest": 17}, "states_at_the_fermi_level_per_eV_per_atom_of_its_element": {"Y 4d": 0.69, "Pd 4d": 0.17, "Cu 3d": 0.088, "Al 3p": 0.42}}, "ground_state": {"method": "r²SCAN", "program": "our DFT code", "energy_above_hull_meV_per_atom": 0, "magnetic_order": "none"}, "notes_on_the_results": {"notes": ["Within 1.5 eV of the Fermi level the density of states, per eV and atom and averaged over about 0.1 eV, is highest (0.72) at −0.80 eV. Within 1.5 eV of the Fermi level it is lowest (0.28) at the lower end of that range."]}, "run_times": {"this_property": ["Our DFT code, r²SCAN single point with density of states (9 atoms, 324 k-points, 1,936-point k-mesh for the density of states): 18 s on 16 vCPUs (AMD EPYC)."]}}